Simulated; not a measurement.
{"formula": "Ba8Sb", "space_group": "I4/mmm", "property": "relaxed structure and formation energy", "method": {"name": "r²SCAN", "program": "dft", "known_error": "On alloys and other crystals with few anions or none in our tests, it missed measured formation enthalpies by 0.05 eV per atom and volumes by 1.5% on average. Its competing phases and elements may have used any of our builds. Put on one zero, their energies agreed within 0.13 meV per atom in nine of ten, but about one magnetic run in fifty ended in another state."}, "notes": ["A learned potential took the relaxation's first steps, and DFT finished it. No distortion of lower symmetry was looked for, except any that an order of spins or orbitals brings, so the crystal may be unstable against one.", "The values with spin–orbit coupling rest on a further run, with no atom moved and the spins started along c. All the others leave it out.", "The hull is built from a list of measured and predicted phases of these elements, in the same method. Most of those were relaxed by a learned potential and then loosely by DFT, which in a few left the potential's cell as it was.", "The states at the Fermi level are averaged over about 0.1 eV.", "A label such as Ba1 counts that element's sites, in the structure's order.", "The formation energy is relative to bcc Ba and rhombohedral Sb.", "Our list of phases has no other structure of this formula, so none was compared."], "caution": "Some of these results are doubtful; see the notes after them.", "values": {"formation_energy_eV_per_atom": -0.279, "energy_above_hull_meV_per_atom": 93, "cohesive_energy_eV_per_atom": 2.37, "band_gap_eV": 0.0, "states_at_fermi_level_per_eV_per_atom": 0.74, "unenhanced_sommerfeld_coefficient_mJ_per_K2_per_mol_of_atoms": 1.75, "density_g_per_cm3": 3.95, "volume_Å3_per_atom": 57.05, "magnetic_order": "antiferromagnetic", "kind_of_order_is_decided_in_this_method": true, "net_moment_μB_per_formula_unit": 0.0, "formation_energy_with_spin_orbit_eV_per_atom": -0.279, "band_gap_with_spin_orbit_eV": 0.0, "states_at_fermi_level_with_spin_orbit_per_eV_per_atom": 0.75, "dimensions_of_bonding": 3, "is_polar": false, "nearest_neighbours_Å": {"Ba–Sb": 3.75, "Ba–Ba": 4.04}, "neighbours": {"Ba1": "2 Sb at 3.75 Å and 8 Ba (2 at 4.04, 4 at 4.27 and 2 at 4.86 Å)", "Ba2": "11 Ba at 4.15 to 4.86 Å and 1 Sb at 4.88 Å", "Sb": "8 Ba at 3.75 Å [cube]"}, "lowest_mixture_of_other_formulas": [{"formula": "Ba", "share_of_atoms": 0.704}, {"formula": "Ba5Sb3", "space_group": "P6_3/mcm", "share_of_atoms": 0.296, "formation_energy_eV_per_atom": -1.255, "structure_is_from": "the Materials Project"}], "energy_above_that_mixture_meV_per_atom": 93}, "structure": {"cell": {"a": 14.534, "c": 4.861}, "sites": [["Ba", "8h", 0.3609, 0.3609, 0], ["Ba", "8i", 0.3361, 0, 0], ["Sb", "2a", 0, 0, 0]], "relaxed_in": "r²SCAN", "before_relaxation": {"source": "a calculated one from the Alexandria database", "space_group": "I4/mmm", "cell": {"a": 14.365, "c": 4.86}, "sites": [["Ba", "8h", 0.3603, 0.3603, 0], ["Ba", "8i", 0.3356, 0, 0], ["Sb", "2a", 0, 0, 0]]}}, "notes_on_the_results": {"notes": ["Only some starts reach its moments, and DFT often gives such a metal moments that the real one lacks, so this one's may not be real.", "In its magnetic order, a distortion strains the crystal by up to 0.7% and shifts atoms by up to 0.04 Å, which is averaged out in the structure that is given."]}, "run_times": {"relaxation_and_ground_state": ["The learned potential PET-MAD, first guess at the structure, which DFT may not use (9 atoms): 12 s on 4 vCPUs (AMD EPYC).", "r²SCAN single point, 9 runs (9 atoms): from 20 s (81 k-points, light settings) to 2.7 min (81 k-points, spin-polarised, light settings) on 4 vCPUs, summing to 9.2 min.", "r²SCAN single point, 8 runs (18 atoms, spin-polarised, light settings): from 14 s (40 k-points) to 86 s (48 k-points) on 16 vCPUs (AMD EPYC), summing to 4.3 min.", "r²SCAN relaxation, 7 runs: from 24 s (9 atoms, 180 k-points, spin-polarised, 2 steps) to 75 s (9 atoms, 81 k-points, spin-polarised, 8 steps) on 16 vCPUs, summing to 5.1 min.", "r²SCAN single point with band energies (18 atoms, 96 k-points, bands at 84 k-points, spin-polarised): 2.9 min on 16 vCPUs (Intel Xeon).", "r²SCAN single point with density of states (18 atoms, 20 k-points, 160-point k-mesh for the density of states, spin-polarised): 40 s on 16 vCPUs (AMD EPYC).", "r²SCAN+SOC single point with density of states (18 atoms, 20 k-points, 160-point k-mesh for the density of states): 3.2 min on 16 vCPUs (Intel Xeon).", "Together these used 5.0 vCPU-hours."]}}